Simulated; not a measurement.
{"formula": "Zr6GeAs3P2", "space_group": "C2/m", "property": "electric field gradients and quadrupole couplings", "method": {"name": "r²SCAN", "program": "dft", "known_error": "In our tests on 74 crystals, 83 quadrupole couplings of various elements lay typically 10% from the measured ones, and within 25% four times in five, though small ones can be far off."}, "notes": ["The gradients are for atoms at rest. Vzz is the tensor's principal value of largest size. A coupling is the size of eQVzz/h, for the isotope's tabulated quadrupole moment Q (Stone, IAEA, INDC(NDS)-0833, 2021). A site's number counts its element's sites in the structure's order."], "caution": "Some of these results are doubtful; see the notes after them.", "structure": {"cell": {"a": 16.72, "b": 3.81, "c": 7.667, "beta": 103.9}, "sites": [["Zr", "4i", 0.1685, 0, 0.1011], ["Zr", "4i", 0.1727, 0, 0.5698], ["Zr", "4i", 0.4937, 0, 0.7478], ["Ge", "2a", 0, 0, 0], ["As", "2c", 0, 0, 0.5], ["As", "4i", 0.3358, 0, 0.1674], ["P", "4i", 0.3329, 0, 0.6668]], "relaxed_in": "r²SCAN", "starting_structure": "a calculated one from the Alexandria database"}, "values": {"sites": {"Zr1": {"Vzz_1e21_V_per_m2": -0.64, "asymmetry": 0.92, "isotope": "91Zr", "quadrupole_coupling_size_MHz": 2.71, "highest_NQR_line_MHz": 0.726}, "Zr2": {"Vzz_1e21_V_per_m2": -0.49, "asymmetry": 0.34, "isotope": "91Zr", "quadrupole_coupling_size_MHz": 2.09, "highest_NQR_line_MHz": 0.612}, "Zr3": {"Vzz_1e21_V_per_m2": 1.85, "asymmetry": 0.19, "isotope": "91Zr", "quadrupole_coupling_size_MHz": 7.89, "highest_NQR_line_MHz": 2.35}, "Ge": {"Vzz_1e21_V_per_m2": 1.34, "asymmetry": 0.61, "isotope": "73Ge", "quadrupole_coupling_size_MHz": 6.35, "highest_NQR_line_MHz": 1.03}, "As1": {"Vzz_1e21_V_per_m2": 2.72, "asymmetry": 0.15, "Vzz_axis": "towards a neighbouring Zr", "isotope": "75As", "quadrupole_coupling_size_MHz": 20.5, "highest_NQR_line_MHz": 10.3}, "As2": {"Vzz_1e21_V_per_m2": -1.41, "asymmetry": 0.39, "Vzz_axis": "towards a neighbouring Zr", "isotope": "75As", "quadrupole_coupling_size_MHz": 10.6, "highest_NQR_line_MHz": 5.44}, "P": {"Vzz_1e21_V_per_m2": 0.13, "asymmetry": 0.39}}}, "ground_state": {"method": "r²SCAN", "program": "dft", "energy_above_hull_meV_per_atom": 62, "magnetic_order": "none"}, "notes_on_the_results": {"notes": ["By Löwdin's projections, As1's p orbital along the axis of Vzz holds 1.30 electrons, and the two across it 1.31 each on average; As2's p orbital along the axis of Vzz holds 1.32 electrons, and the two across it 1.32 each on average. These counts move charge from anions to cations, so they compare only between sites with like neighbours, and to about 0.03 electron. In our tests an imbalance of under 0.2 electron followed the gradient poorly.", "At Zr1, Zr2, Zr3, Ge and P, a coarser mesh of k-points may change the gradient by up to a quarter, or by 0.04 × 10²¹ V/m² where it is small.", "Where the asymmetry is near 1, Vzz's sign and axis say little."]}, "run_times": {"this_property": ["r²SCAN single point with electric field gradients, 2 runs (12 atoms): 13 s (450 k-points) and 17 s (972 k-points) on 16 vCPUs (AMD EPYC).", "r²SCAN single point (12 atoms, 450 k-points): 28 s on 16 vCPUs (Intel Xeon).", "Together these used 15 vCPU-minutes."]}}